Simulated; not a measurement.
{"formula": "Mo15S19", "space_group": "P6_3/m", "property": "magnetic moments under pressure", "method": {"name": "r²SCAN, from cells of slightly less and more volume with the shape and atoms relaxed, at 0 K", "program": "dft", "known_error": "In our tests of r²SCAN on three strongly magnetic metals, the net moment's fall with pressure was within 12% of the measured one in two of them, but three times too small in YFe₂, and in 29 crystals whose d ln m/d ln V was 1 or more, another meta-GGA found no magnetic order in half, and typically differed by a factor of two in the rest."}, "caution": "Some of these results are doubtful; see the notes after them.", "structure": {"cell": {"a": 9.248, "c": 19.111}, "sites": [["Mo", "6h", 0.161, 0.5053, 0.25], ["Mo", "12i", 0.0157, 0.1738, 0.0632], ["Mo", "12i", 0.1733, 0.6814, 0.1302], ["S", "4e", 0, 0, 0.1598], ["S", "4f", "1/3", "2/3", 0.0337], ["S", "6h", 0.0392, 0.6896, 0.25], ["S", "12i", 0.0158, 0.3793, 0.1434], ["S", "12i", 0.0264, 0.3147, 0.5468]], "relaxed_in": "r²SCAN", "starting_structure": "a measured one from the Crystallography Open Database"}, "values": {"log_moment_slope_with_log_volume": null, "hydrostatic_bulk_modulus_GPa": 54.1}, "ground_state": {"method": "r²SCAN", "program": "dft", "energy_above_hull_meV_per_atom": 73, "magnetic_order": "ferromagnetic", "kind_of_order_is_decided_in_this_method": false}, "notes_on_the_results": {"notes": ["With 2% less and more volume (steps of 0.02 in ln V), and the shape and atoms relaxed, in the same magnetic order, the pressure changes by +1.16 and −1.00 GPa, which is a bulk modulus of 54.1 GPa. Each 1% of volume changes a by 0.46% and c by 0.07%.", "The moments are too weak for a slope, at 0.031 μB per atom. From the squeezed cell to the stretched one, the integral of the spin density's size is 0.022, 0.031 and 0.042 μB per atom.", "Its elastic constants didn't settle whether the structure is mechanically stable, and these results are for it with its symmetry kept.", "The remaining notes are on the crystal's structure and ground state.", "The magnetic order is undecided, since the lowest states are too close to rank with confidence. DFT often gives a metal weak moments that the real one lacks, so this one's may not be real."]}, "run_times": {"this_property": ["r²SCAN relaxation in a fixed cell, 5 runs (68 atoms, 81 k-points, spin-polarised): from 3.9 min (4 steps) to 6.5 min (7 steps) on 16 vCPUs (AMD EPYC), summing to 25 min."]}}